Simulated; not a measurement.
{"material": "amorphous SiO₂/largely crystalline HfO₂ with an oxide layer of Ho, at 10.9×10¹⁴ cations/cm²", "family": "thinner and thicker dipole layers between amorphous silica and largely crystalline hafnia", "design": {"dopant": "Ho", "codopant": null, "share": 50, "cations": 12}, "added_cations_1e14_per_cm2": {"Ho": 10.88}, "method": "Learned potentials made this structure. NEP89 quenched the two films, and PET-MAD relaxed them, and then, with every mass set to 25 u, melted the middle of the stack at 5000 K, held it at 3200 K for 4.5 ps, cooled it to 1400 K in 9 ps and then to 100 K, and relaxed it. r²SCAN in our DFT code at 500 eV (PAW, Γ point, dipole correction) then relaxed it for up to 12 steps, towards 0.12 eV/Å. Atoms tagged 0 stayed where the potentials put them, and those tagged 2 moved as one body. The undoped stacks' and crystalline oxides' values were calculated beforehand in our DFT code, with the same PAW files. A threshold shift is the vacuum step of a blank, which is the same stack with a layer of HfO₂, less this stack's. The learned potential is poor for open 4f shells, so it melted Y in place of Ho, and only the DFT relaxation tells the two apart. There Ho is trivalent, with its 4f electrons held in the core, so their levels are left out of the gap. The blank's layer has as many cations as this one. What HSE06 adds to the blank is taken from a blank with eight. No cell was tested for whether bonds still join the silica to the hafnia.", "check_against_measurements": "At this dose the method failed its check. With La, Al and Y, mean shifts from the blank were 0.37 V off, where predicting no shift gives 0.29, though the three came out in the measured order. From the stack with no layer, which wasn't the check's zero, they were 0.20 V off. The measured values were interpolated or scaled from other doses, and the other elements and quantities are unchecked at this one. No measured shift was compared for Ho.", "limits": "There is no silicon channel, gate metal or fixed charge, and the layer was put at the interface by hand. The potentials have no explicit long-range electrostatics. PET-MAD's energies favour large dipoles more than r²SCAN's do, so it probably exaggerates differences between layers. The slab's free faces can set its gap. The melt's height is fixed by an assumed volume for each oxide, which the added thickness mostly repeats.", "note": "This is one small glass. Its step scatters from glass to glass by 0.6 to 1.2 V, depending on the layer, so only the mean of many is a prediction. A state's shares are as our DFT code divides it among the atoms, and another division would give other shares.", "caution": "Some of these results are doubtful; see the notes after them.", "zero_of_the_shifts": "The blank only adds HfO₂ to HfO₂, which should shift nothing, yet its vacuum step lies 0.41 ± 0.05 V from that of the stack with no layer, for an unknown cause. So the zero of these shifts is unsure by about that much, and those from the blank were mostly more negative than the measured ones.", "threshold_shift_of_all_cells_V": {"mean": -0.715, "standard_error": 0.075, "cells": 128, "mean_from_the_stack_with_no_layer": -0.305}, "r2SCAN": {"vacuum_step_hafnia_less_silica_eV": -0.068, "slab_gap_eV": 3.424, "highest_filled_state_shares": {"O": 0.92, "Si": 0.0, "Hf": 0.02, "Ho": 0.05}, "lowest_empty_state_shares": {"O": 0.67, "Si": 0.26, "Hf": 0.0, "Ho": 0.06}, "threshold_shift_V": -0.676, "largest_force_left_eV_per_angstrom": 0.153, "dopants": {"Ho": {"effective_coordination_number": 5.11, "oxygen_bond_angstrom": 2.242, "share_of_its_oxygens_on_Si": 0.42, "share_of_its_oxygens_on_Hf": 0.44}}, "Si_O_Si_bridges": 41, "oxygens_on_one_Si": 14, "O_O_bonds": 0}, "structure_from_the_learned_potentials": {"cell_angstrom": [10.5, 10.5, 30.0], "elements": "O O O Si O Si O Si O O O Si Si O Si O Si O O Si O O O Si Si O O O Si Si O Si O Si O Si O Si O Si O O Si O Si O O O O Si O O O O O O O O O O Si O Si O Si O O O O O Si O Hf Hf O Hf O O O O O O Hf O Hf Hf O Hf O Hf O O O O O Hf Hf Hf O O Hf O Hf O O O O Hf Hf O O O Hf O O O Hf O O Hf O O O Hf O O O O O O Hf O Hf O O O Hf O O Hf O O Hf O O O O O O Ho O Ho Ho O O O O O Ho Ho Ho O O Ho O O Ho O O Ho O Ho Ho Ho", "tags": "111010011010001111101001000000111001010101100100101101010011110010001110222112122122121111221112111212121121212122121122212221212111212212121221111111111111111111111111111111", "positions_angstrom": [[2.394, 5.955, 9.68], [6.449, 9.022, 12.634], [4.634, 0.433, 9.696], [3.048, 6.274, 8.281], [6.257, 8.095, 9.97], [3.704, 4.766, 5.816], [3.866, 1.414, 7.326], [5.625, 8.302, 11.486], [5.308, 5.705, 9.765], [5.513, 8.206, 5.201], [4.143, 8.897, 11.292], [8.765, 9.824, 6.134], [5.03, 0.634, 8.143], [2.208, 0.648, 5.377], [3.547, 10.298, 10.751], [5.378, 6.792, 12.153], [5.602, 7.095, 8.863], [9.153, 7.406, 10.653], [8.379, 1.662, 9.678], [8.962, 6.721, 6.325], [4.018, 7.887, 14.908], [8.94, 5.704, 7.605], [10.147, 10.12, 5.29], [1.939, 4.976, 10.83], [7.987, 1.631, 8.121], [7.657, 6.452, 5.355], [0.04, 3.918, 8.762], [5.44, 9.821, 7.252], [5.764, 9.775, 5.645], [8.961, 4.293, 8.401], [8.66, 5.583, 12.503], [4.92, 5.45, 11.34], [0.897, 1.418, 8.823], [3.611, 1.467, 5.726], [2.461, 5.691, 5.213], [9.558, 1.557, 16.183], [8.666, 0.412, 7.324], [8.894, 1.359, 11.196], [1.766, 6.825, 7.46], [1.016, 10.293, 8.919], [6.324, 6.992, 7.399], [8.542, 4.82, 9.936], [2.528, 7.407, 15.387], [6.371, 1.542, 8.193], [6.106, 6.777, 5.793], [8.798, 10.232, 11.444], [8.414, 3.063, 7.471], [5.112, 5.533, 5.39], [2.284, 9.948, 9.834], [1.471, 6.856, 5.851], [9.318, 3.168, 16.406], [10.314, 9.484, 9.604], [4.819, 0.511, 5.049], [2.631, 7.667, 17.035], [8.879, 8.308, 6.73], [5.673, 4.196, 11.966], [3.632, 4.993, 7.436], [3.628, 3.132, 5.404], [0.182, 8.691, 12.304], [10.354, 2.124, 11.078], [9.766, 8.918, 11.03], [0.452, 5.429, 11.308], [1.202, 9.896, 5.796], [1.726, 8.403, 5.316], [9.302, 5.811, 11.049], [1.096, 9.805, 7.4], [4.09, 7.516, 8.48], [7.354, 10.024, 5.317], [8.106, 1.996, 12.438], [1.95, 3.396, 10.418], [0.619, 2.705, 9.745], [10.402, 6.494, 5.583], [4.163, 9.304, 24.517], [9.42, 9.299, 24.529], [5.31, 0.551, 24.951], [2.964, 9.471, 20.717], [1.704, 4.044, 21.192], [0.383, 2.299, 23.132], [2.148, 9.97, 18.994], [5.635, 5.803, 23.132], [5.306, 4.054, 24.946], [5.23, 0.515, 17.739], [4.159, 5.8, 24.516], [8.166, 2.299, 22.946], [5.734, 0.489, 19.671], [1.501, 0.551, 23.414], [6.979, 4.053, 21.304], [0.051, 7.272, 18.914], [1.883, 2.209, 19.235], [8.339, 5.607, 20.759], [0.386, 9.301, 23.133], [8.161, 5.802, 22.945], [1.691, 0.585, 21.295], [9.569, 4.038, 21.042], [7.009, 5.591, 19.157], [1.496, 7.55, 23.41], [5.667, 3.941, 19.513], [3.101, 2.235, 20.878], [7.01, 7.519, 21.175], [2.87, 0.556, 24.889], [0.415, 0.56, 19.297], [0.063, 7.545, 24.944], [2.951, 5.753, 20.826], [5.305, 7.551, 24.947], [4.687, 9.003, 19.642], [7.07, 0.479, 21.305], [8.124, 0.551, 24.907], [6.022, 7.512, 19.28], [4.16, 2.3, 24.518], [4.495, 2.182, 19.429], [2.908, 5.797, 22.927], [10.098, 9.189, 19.383], [1.497, 4.049, 23.411], [2.914, 9.312, 22.929], [4.212, 4.091, 20.946], [5.641, 9.304, 23.137], [8.415, 2.268, 20.806], [4.738, 4.026, 17.688], [2.866, 4.052, 24.885], [9.418, 2.296, 24.528], [0.381, 5.798, 23.128], [9.534, 7.267, 20.693], [8.12, 7.552, 24.902], [6.751, 4.052, 23.428], [0.062, 4.048, 24.946], [6.972, 2.302, 19.387], [2.913, 2.299, 22.928], [4.389, 6.24, 19.477], [2.866, 7.553, 24.879], [9.534, 0.53, 20.911], [8.53, 9.248, 20.799], [6.984, 5.394, 15.037], [9.415, 5.797, 24.527], [7.295, 9.379, 19.182], [8.12, 4.05, 24.902], [8.169, 9.309, 22.946], [0.522, 3.906, 19.44], [0.067, 0.548, 24.949], [2.122, 7.611, 21.204], [6.755, 0.552, 23.431], [9.655, 5.349, 18.845], [5.64, 2.301, 23.138], [6.75, 7.552, 23.428], [5.776, 2.219, 13.854], [9.803, 2.359, 19.249], [10.048, 5.514, 15.185], [1.671, 5.812, 19.204], [3.04, 0.432, 15.994], [1.779, 3.818, 17.303], [10.006, 7.324, 13.971], [4.261, 0.516, 21.143], [7.306, 3.944, 13.418], [6.952, 0.396, 13.88], [2.406, 5.773, 15.306], [0.248, 1.573, 15.048], [3.327, 5.034, 11.765], [1.371, 8.33, 14.736], [6.114, 9.585, 15.418], [4.029, 2.716, 12.729], [8.523, 5.388, 16.675], [4.336, 9.308, 16.783], [3.264, 0.739, 12.039], [2.497, 2.65, 14.136], [0.962, 3.855, 15.307], [8.314, 8.163, 14.91], [6.145, 7.725, 17.308], [3.173, 5.527, 17.463], [9.312, 7.468, 17.421], [10.027, 0.551, 17.399], [6.205, 7.507, 14.549], [8.269, 0.756, 15.587], [7.976, 9.285, 16.818], [3.526, 2.067, 17.443], [1.889, 0.431, 14.271]]}, "structure_after_r2SCAN": {"cell_angstrom": [10.5, 10.5, 30.0], "elements": "O O O Si O Si O Si O O O Si Si O Si O Si O O Si O O O Si Si O O O Si Si O Si O Si O Si O Si O Si O O Si O Si O O O O Si O O O O O O O O O O Si O Si O Si O O O O O Si O Hf Hf O Hf O O O O O O Hf O Hf Hf O Hf O Hf O O O O O Hf Hf Hf O O Hf O Hf O O O O Hf Hf O O O Hf O O O Hf O O Hf O O O Hf O O O O O O Hf O Hf O O O Hf O O Hf O O Hf O O O O O O Ho O Ho Ho O O O O O Ho Ho Ho O O Ho O O Ho O O Ho O Ho Ho Ho", "tags": "111010011010001111101001000000111001010101100100101101010011110010001110222112122122121111221112111212121121212122121122212221212111212212121221111111111111111111111111111111", "positions_angstrom": [[2.363, 5.97, 9.67], [6.555, 8.963, 12.456], [4.656, 0.385, 9.69], [3.048, 6.274, 8.281], [6.329, 8.002, 9.908], [3.704, 4.766, 5.816], [3.866, 1.414, 7.326], [5.689, 8.194, 11.414], [5.275, 5.642, 9.726], [5.513, 8.206, 5.201], [4.185, 8.744, 11.193], [8.765, 9.824, 6.134], [5.03, 0.634, 8.143], [2.208, 0.648, 5.377], [3.58, 10.148, 10.686], [5.466, 6.696, 12.107], [5.593, 7.036, 8.847], [9.317, 7.426, 10.78], [8.421, 1.624, 9.665], [8.962, 6.721, 6.325], [4.364, 7.359, 15.068], [8.94, 5.704, 7.605], [10.147, 10.12, 5.29], [1.974, 4.977, 10.83], [7.987, 1.631, 8.121], [7.657, 6.452, 5.355], [0.04, 3.918, 8.762], [5.44, 9.821, 7.252], [5.764, 9.775, 5.645], [8.961, 4.293, 8.401], [8.599, 5.523, 12.419], [4.945, 5.363, 11.321], [1.011, 1.43, 8.775], [3.611, 1.467, 5.726], [2.461, 5.691, 5.213], [9.946, 1.29, 15.712], [8.666, 0.412, 7.324], [8.999, 1.328, 11.164], [1.766, 6.825, 7.46], [1.051, 10.303, 8.903], [6.324, 6.992, 7.399], [8.547, 4.846, 9.907], [2.744, 7.07, 15.105], [6.371, 1.542, 8.193], [6.106, 6.777, 5.793], [8.896, 10.219, 11.499], [8.414, 3.063, 7.471], [5.112, 5.533, 5.39], [2.326, 9.846, 9.749], [1.471, 6.856, 5.851], [9.761, 2.891, 16.011], [10.31, 9.56, 9.583], [4.819, 0.511, 5.049], [2.435, 7.216, 16.743], [8.879, 8.308, 6.73], [5.696, 4.089, 11.906], [3.632, 4.993, 7.436], [3.628, 3.132, 5.404], [0.505, 8.843, 12.191], [10.449, 2.083, 11.011], [9.914, 8.97, 11.052], [0.479, 5.412, 11.353], [1.202, 9.896, 5.796], [1.726, 8.403, 5.316], [9.318, 5.796, 11.036], [1.096, 9.805, 7.4], [4.09, 7.516, 8.48], [7.354, 10.024, 5.317], [8.236, 1.982, 12.384], [1.996, 3.416, 10.36], [0.684, 2.707, 9.694], [10.402, 6.494, 5.583], [4.88, 8.936, 23.847], [10.137, 8.932, 23.859], [6.027, 0.183, 24.281], [3.659, 9.116, 20.077], [2.42, 3.637, 20.544], [1.1, 1.931, 22.463], [2.908, 9.612, 18.302], [6.352, 5.435, 22.462], [6.023, 3.686, 24.276], [5.74, 0.24, 17.141], [4.876, 5.433, 23.847], [8.883, 1.932, 22.276], [6.41, 0.198, 19.032], [2.218, 0.183, 22.745], [7.67, 3.695, 20.612], [0.775, 6.959, 18.103], [2.587, 1.825, 18.539], [9.08, 5.273, 20.098], [1.103, 8.933, 22.464], [8.878, 5.435, 22.276], [2.383, 0.213, 20.603], [10.258, 3.694, 20.393], [7.711, 5.235, 18.467], [2.213, 7.182, 22.741], [6.326, 3.601, 18.861], [3.784, 1.896, 20.204], [7.689, 7.151, 20.517], [3.587, 0.188, 24.22], [1.103, 0.209, 18.65], [0.78, 7.178, 24.274], [3.652, 5.391, 20.187], [6.022, 7.184, 24.278], [5.328, 8.639, 18.93], [7.758, 0.165, 20.647], [8.841, 0.184, 24.238], [6.704, 7.146, 18.659], [4.877, 1.933, 23.849], [5.177, 1.888, 18.782], [3.626, 5.43, 22.258], [10.843, 8.831, 18.715], [2.214, 3.681, 22.742], [3.632, 8.944, 22.259], [4.921, 3.757, 20.309], [6.358, 8.936, 22.468], [9.099, 1.917, 20.142], [5.275, 3.717, 17.054], [3.583, 3.685, 24.215], [10.135, 1.929, 23.859], [1.098, 5.43, 22.459], [10.223, 6.941, 20.032], [8.837, 7.184, 24.232], [7.468, 3.684, 22.758], [0.78, 3.68, 24.277], [7.654, 1.952, 18.7], [3.63, 1.931, 22.258], [5.062, 5.907, 18.799], [3.584, 7.185, 24.21], [10.225, 0.156, 20.244], [9.262, 8.86, 20.141], [7.242, 5.156, 14.896], [10.132, 5.43, 23.858], [7.95, 9.044, 18.571], [8.837, 3.683, 24.232], [8.887, 8.941, 22.277], [1.223, 3.566, 18.782], [0.784, 0.18, 24.279], [2.86, 7.262, 20.562], [7.472, 0.185, 22.762], [10.359, 5.034, 18.188], [6.357, 1.934, 22.468], [7.467, 7.184, 22.759], [5.927, 2.0, 13.734], [10.513, 1.992, 18.631], [10.351, 5.246, 14.705], [2.365, 5.418, 18.656], [3.408, -0.008, 15.57], [2.248, 3.584, 16.822], [10.358, 7.093, 13.641], [4.958, 0.164, 20.474], [7.378, 3.792, 13.304], [7.15, 0.2, 13.7], [2.648, 5.469, 14.833], [0.512, 1.326, 14.46], [3.353, 5.028, 11.743], [1.797, 8.089, 14.3], [6.438, 9.292, 15.135], [4.221, 2.472, 12.644], [8.925, 5.147, 16.328], [4.62, 9.038, 16.599], [3.284, 0.55, 11.99], [2.953, 2.383, 14.205], [1.24, 3.582, 14.937], [8.67, 7.997, 14.396], [6.867, 7.339, 16.718], [3.729, 5.187, 16.865], [9.839, 7.189, 16.793], [10.569, 0.207, 16.79], [6.578, 7.259, 14.392], [8.575, 0.539, 15.271], [8.469, 9.015, 16.336], [4.124, 1.779, 16.74], [2.096, -0.024, 13.954]]}, "notes_on_the_results": {"known_limit": "Where our DFT code holds a lanthanide's 4f shell in the core, it uses pslibrary's PAW files with an added f projector. That projector was set by agreement with VASP, so a repeat in VASP isn't wholly independent. "}, "run_times": ["melt and quench of 2 cells with the learned potential PET-MAD, 64 runs (174 atoms): 2,765 to 5,926 s each on 4 vCPUs (AMD EPYC, Intel Xeon).", "r²SCAN relaxation in our DFT code, 128 runs (174 atoms): 174 to 1,104 s each on 16 vCPUs (AMD EPYC, Intel Xeon).", "HSE06 single point in our DFT code, 4 runs (174 atoms): 585 to 1,023 s each on 16 vCPUs (AMD EPYC, Intel Xeon)."]}